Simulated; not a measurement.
{"formula": "Na2AmIO6", "space_group": "R-3", "property": "band gap", "method": {"name": "HSE06, without phonons or spin–orbit coupling", "program": "our DFT code", "known_error": "We have no test on such magnets, and in our tests on four magnetic dioxides of actinides HSE06 missed the measured gap by 0.3 eV on average."}, "notes": ["With americium this gap may depend on the code: in our one test, of its diiodide, VASP's was 0.4 eV narrower than our DFT code's.", "HSE06 with spin–orbit coupling isn't set up here for magnets.", "Spin–orbit coupling, which is left out, splits a partly filled f shell, and may change this gap markedly.", "Coordinates of k are in the reciprocal axes of the conventional cell.", "The remaining notes are on the crystal's structure and ground state.", "Nearly all the compounds of Am from which the hull is built are copies of like elements' compounds, so a missing competing phase is likelier than usual.", "A partly filled 5f shell has several states in r²SCAN, and a calculation can end in one that is up to 0.1 eV per atom above the lowest, with another gap and another ranking of the magnetic orders. In our tests against measurement, r²SCAN bound trivalent americium too weakly, by about 0.8 eV for each Am atom, and tetravalent by 0.4. So it can make americium divalent where it really isn't.", "The ground state's moments on americium are the spins alone, without the orbital moments that spin–orbit coupling brings. In trivalent americium, the usual kind, the orbital moment cancels the spin, so americium may really have no moment.", "r²SCAN puts the filled 5f levels of americium too high and the empty ones too low, so the real gap may be much wider than r²SCAN's, as it was by 1.5 to 2 eV in our tests of three dioxides.", "The ground state's two gaps alone don't show whether spin–orbit coupling has inverted the bands.", "r²SCAN can choose the wrong magnetic order, or give one to a crystal that really has none."], "caution": "The crystal's structure or ground state is in some doubt; see the notes after the results.", "values": {"band_gap_eV": 2.72, "gap_type": "direct", "valence_top_at": "zone-boundary point k = (0, 0, 1.5)", "conduction_bottom_at": "zone-boundary point k = (0, 0, 1.5)", "least_direct_gap_eV": 2.72, "band_gap_with_spin_orbit_eV": null}, "structure": {"cell": {"a": 5.769, "c": 13.891}, "sites": [["Na", "6c", 0, 0, 0.265], ["Am", "3a", 0, 0, 0], ["I", "3b", 0, 0, 0.5], ["O", "18f", 0.0453, 0.4275, 0.2452]], "relaxed_in": "r²SCAN", "starting_structure": "a guess, made by putting other elements into another crystal's structure, with its cell estimated from like compounds, by learned potentials and a fit to DFT's volumes"}, "ground_state": {"method": "r²SCAN", "program": "our DFT code", "energy_above_hull_meV_per_atom": 81, "band_gap_eV": 0.38, "band_gap_with_spin_orbit_eV": 0.17, "magnetic_order": "ferromagnetic", "kind_of_order_is_decided_in_this_method": false}, "notes_on_the_results": {"notes": ["Both edges belong to the majority spin.", "The remaining notes are on the crystal's structure and ground state.", "The magnetic order is undecided, since the lowest states are too close to rank with confidence.", "The gap depends on the order: in r²SCAN and on the same k-points, another state, with opposed spins and no net moment, has a gap that is 0.14 eV wider."]}, "run_times": {"this_property": ["Our DFT code, HSE06 single point, 2 runs (10 atoms, 4×4×4 k-mesh, spin-polarised): 35 to 38 s each on 16 vCPUs (AMD EPYC).", "Our DFT code, PBEsol+U single point, 2 runs (10 atoms, 3×3×3 k-mesh, spin-polarised): 7 s each on 4 vCPUs (Intel Xeon).", "Our DFT code, PBEsol+U search for the lowest filling of the orbitals (10 atoms, 3×3×3 k-mesh, spin-polarised, light settings): 22 s on 4 vCPUs (Intel Xeon).", "Together these used 22 vCPU-minutes."]}}